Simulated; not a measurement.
{"formula": "ErPt3", "space_group": "Pm-3m", "property": "electric field gradients and quadrupole couplings", "method": {"name": "r²SCAN", "program": "our DFT code", "known_error": "These runs use's own PAW data, which differ from the ground state's."}, "notes": ["The gradients are for atoms at rest. Vzz is the tensor's principal value of largest size.", "Spin–orbit coupling is left out, which can move the gradients at and beside Pt. In our tests it moved some heavy elements' by next to nothing, and Bi's in Bi₂Se₃ by over half.", "We haven't compared a gradient at Pt with measurement, so the known error doesn't cover it.", "In our tests on five metals of lanthanides with 4f in the core, each relaxed in both codes, our DFT code's and VASP's gradients at atoms other than the lanthanide and Pt differed by up to a quarter, and small ones and their asymmetries by more.", "The remaining notes are on the crystal's structure and ground state.", "Er is calculated as trivalent, with its 4f electrons held in the core, so their moment and levels are left out. Its PAW file is pslibrary's, regenerated with an added f projector that was set by agreement with VASP.", "The ground state's values with spin–orbit coupling are our DFT code's without it, plus the changes that VASP finds in r²SCAN, since our DFT code can't add it with our PAW files that hold 4f electrons in the core."], "values": {"sites": {"Er": {"Vzz_1e21_V_per_m2": 0.0}, "Pt": {"Vzz_1e21_V_per_m2": -9.32, "asymmetry": 0.0, "Vzz_axis": "along ⟨100⟩"}}}, "structure": {"cell": {"a": 4.066}, "sites": [["Er", "1a", 0, 0, 0], ["Pt", "3c", 0, 0.5, 0.5]], "relaxed_in": "r²SCAN", "starting_structure": "a measured one from the Crystallography Open Database"}, "ground_state": {"method": "r²SCAN", "program": "our DFT code", "energy_above_hull_meV_per_atom": 0, "magnetic_order_without_4f_moments": "none"}, "notes_on_the_results": {"notes": ["Among the atoms of Pt, Vzz lies along 3 different directions.", "By Löwdin's projections in our DFT code, Pt's d orbitals hold 8.99 electrons, and dxy + dx²−y² − (dxz + dyz)/2 − dz² is +0.06, with z along the axis of Vzz. These counts move charge from anions to cations, so they compare only between sites with like neighbours, and to about 0.03 electron. A positive imbalance makes Vzz more positive, but uneven p orbitals, which aren't counted, often outweigh it.", "The gradient at Pt is what is left of large parts that cancel."]}, "run_times": {"this_property": ["Our DFT code, r²SCAN single point with electric field gradients (4 atoms, 16,384 k-points): 42 s on 4 vCPUs (Intel Xeon).", "Our DFT code, r²SCAN single point with electric field gradients on a coarser k-mesh as a check (4 atoms, 5,488 k-points): 23 s on 4 vCPUs (Intel Xeon).", "Our DFT code, r²SCAN single point (4 atoms, 3,456 k-points): 8 s on 4 vCPUs (AMD EPYC).", "Together these used 4.9 vCPU-minutes."]}}